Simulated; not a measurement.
{"defect": "a vacancy of O", "place": "3.9 Å from the electrode's outer plane at interface 1, in the amorphous Ta₂O₅", "stack": "amorphous Ta₂O₅ between TiN(001) electrodes", "series": ["A vacancy of O, in a stack of amorphous Ta₂O₅ between TiN(001) electrodes, by its depth"], "model": "The clean cell has 270 atoms and an area of 116 Å², with sides of 10.8 and 10.8 Å. It repeats the electrode and the oxide with no vacuum, so it's a shorted capacitor with two interfaces, whose outer planes of metal are 18.3 Å apart. The electrode is 5 atomic planes of rock-salt TiN(001). It has r²SCAN's lattice. The oxide has its exact formula, with no further oxygen for the electrode. So thin a glass lies partly in layers along the electrodes. The learned potential PET-MAD melted the oxide and cooled it over 19 ps to its bulk's density, with springs that kept the electrode whole and the layers from mixing. r²SCAN took the lowest of 3 such stacks, tried 28 local disturbances on it (none of the last round lowered it by over 0.06 eV), and relaxed its atoms and period. It is one model, and a real interface has many structures. A barrier comes from a straight line through the oxide's inner potentials, extended towards the metal, though in a glass they can bend. ", "method": "Plane-wave PAW DFT, with waves that fade out about a cutoff of 510 eV and end at 561, a shifted 2×2×1 k-mesh and 0.2 eV of Gaussian smearing, extrapolated to none. The meta-GGA r²SCAN and the screened hybrid HSE06 each relaxed all the atoms, and the meta-GGA LAK is a single point on r²SCAN's structures. Each functional's last run had a search for lower electronic states, and a free spin unless a note says otherwise. A hybrid gives the oxide the widest gap of these, and is the least suited to the metal. The learned potential PET-MAD relaxed 8 starts at this site. r²SCAN relaxed 1 of the resulting forms and the unrelaxed site, and then the lowest with its ions moved as for a higher and a lower charge. HSE06 began from r²SCAN's lowest, from any near rival of another charge, from the unrelaxed site, and with those moves if a level lay near the Fermi level. Before r²SCAN's lowest form was chosen, another learned potential relaxed 64 distortions of the best so far, which gave no new form to try. The lattice is the clean stack's. Every formation energy includes r²SCAN's step to a 4×4×1 mesh, which is −0.01 eV. The oxide's band edges are its bulk's in the same functional, lined up by the potential at its inner atoms. A glass's lie in the tails of its bands. The cell is neutral, so any charge on the defect comes from the electrodes, whose Fermi level sets it. Every value is for this cell's 8.6 × 10¹³ defects per cm², with no correction to a lone defect. Inside the oxide that density favours smaller charges, lowers a positive defect's levels and raises a negative one's. No value has vibrations or temperature.", "known_errors": "Against 10 measured barriers for electrons, in stacks with stoichiometric interfaces, HSE06 was 1.34 eV off on average (42% of their size), mostly too low. That failed our check, as it did no better between like cases than predicting no change. Against 8 measured barriers for electrons, in stacks with oxidised interfaces, HSE06 was 0.80 eV off on average (25% of their size), mostly too low. That failed our check, as it did no better between like cases than predicting no change. A defect's shift of the barrier had the measured sign in 9 of 9 cases in HSE06, as a median over sites, though 7 of those medians were under 0.1 eV. No formation energy or size of a shift was checked. Where this model's barriers differ from a real gate's, a defect inside the oxide can take another charge there, and its energy differs by about its charge times that. In r²SCAN, doubling the cell's area (at one k-point) lowered the formation energies of charged defects inside the oxide by 0.07 to 0.21 eV in HfO₂ (four cases, averaging 3.5% of their mean size) and by 0.4 to 0.5 eV in SiO₂ (three, 23%). It moved two in amorphous Al₂O₃ by −0.1 and +0.7 eV, the second of which had rebuilt the small cell's glass, and two at an interface by up to 0.06 eV. A harder search, from other random starts, agreed within 0.02 eV in 22 of 23 sampled cases, and lowered one O vacancy in a glass by 1.4 eV (23%). Both used only PET-MAD. Further starts from another learned potential lowered 5 of 50 cases by over 0.1 eV, by a median of 0.4 eV (19%) and up to 4.8, and the method says whether this case had those. No search annealed, so a lower form can still be missed, above all in a glass.", "notes": ["In LAK and r²SCAN the oxide's inner atoms hold a little charge at the Fermi level, in the tails of the electrode's states or in states of their own."], "conventions": "A formation energy exchanges atoms with O₂ molecules. Edges and peaks count from the Fermi level, and the near atoms' places from the defect, with z rising through the oxide from interface 1 to 2. The barrier runs from the Fermi level to the oxide's conduction edge, and HSE06's is for its own relaxed stack. The bands' shift fades towards a far electrode because the two are shorted. The barrier's shift follows that of the bands back to the nearer interface, and a positive one raises the electrode's effective work function. A peak is one in the density of Kohn–Sham states on the oxide's atoms near the defect, between −5 and +2.8 eV, and isn't a charge transition level. An orbital of both spins that lay wholly on those atoms would count as two states. The energy of moving this site's O atom elsewhere is the vacancy's formation energy plus that of the O in its new place, in a separate cell with r²SCAN's structure, so the two don't interact. A negative scavenging energy means that the electrode's interior would take it. An O that is added at the interface often takes another's site and pushes that one along it or into the oxide, so its energy depends on this model's structure.", "the_site_in_the_clean_stack_in_r²SCAN": [{"atom": "O138", "bonds_angstrom": ["Ta 1.83", "Ta 1.89"], "bader_charge": -1.17}], "formation_energy_eV": {"HSE06": 5.41, "LAK": 5.39, "r²SCAN": 5.55}, "scavenging_energies_eV": {"on an inner site of the electrode's N, which is pushed towards the interface or into it": {"HSE06": 6.29, "LAK": 5.94, "r²SCAN": 6.04}, "in a vacancy of N that the electrode already has": {"HSE06": 1.24, "LAK": 0.77, "r²SCAN": 0.83}}, "electron_barrier_of_the_clean_interface_eV": {"HSE06": 0.63, "LAK": 0.4, "r²SCAN": 0.38}, "shift_of_that_barrier_eV": {"HSE06": 0.01, "LAK": 0.01, "r²SCAN": 0.0}, "agreement_of_the_functionals": {"formation_energy": "the same sign in all, with a spread of 0.16 eV, or 3% of its mean size", "shift_of_the_barrier": "within 0.02 eV of zero in all, with a spread of 0.01 eV"}, "relaxed_structure": {"HSE06": {"bonds_angstrom": {"Ta168": {"O131": 1.8, "O169": 1.94, "O222": 1.94, "O239": 2.12, "Ta162": 3.11}, "Ta162": {"O182": 1.85, "O177": 1.86, "O185": 2.08, "O178": 2.1, "O246": 2.22, "Ta168": 3.11}}, "distances_across_the_vacancy_angstrom": {"Ta168–Ta162": {"now": 3.11, "clean": 3.66}}, "largest_move_of_a_host_atom_angstrom": {"within 5 Å": 0.53, "beyond": 0.18}, "near_atoms_angstrom": {"Ta168": [-0.39, -1.37, -0.65], "Ta162": [-0.3, 1.6, 0.27], "O182": [-0.02, 1.08, 2.02], "O239": [1.43, -1.9, 0.29], "O131": [-1.18, -2.13, 0.77], "O178": [-0.27, 1.87, -1.81], "O222": [-2.0, -0.98, -1.67], "O164": [2.08, -0.55, -1.9], "O177": [-2.1, 1.96, 0.58], "O246": [1.8, 2.32, 0.27], "O266": [1.72, -0.73, 2.68], "O169": [0.28, -2.6, -1.99], "O210": [-1.13, -1.19, 3.2], "Ta228": [3.19, -1.55, -0.84], "Ta223": [0.23, 0.08, 3.64], "O185": [-0.28, 3.68, 0.06], "O220": [3.74, 0.24, -0.11]}}, "r²SCAN": {"bonds_angstrom": {"Ta168": {"O131": 1.81, "O169": 1.94, "O222": 1.95, "O239": 2.11, "O164": 2.78, "Ta162": 3.09}, "Ta162": {"O182": 1.86, "O177": 1.89, "O178": 2.09, "O185": 2.1, "O246": 2.16, "Ta168": 3.09}}, "distances_across_the_vacancy_angstrom": {"Ta168–Ta162": {"now": 3.09, "clean": 3.65}}, "new_bonds_between_host_atoms_angstrom": {"O164–Ta168": 2.78}, "largest_move_of_a_host_atom_angstrom": {"within 5 Å": 0.58, "beyond": 0.15}}}, "electrons": {"HSE06": {"oxide_edges_nearest_the_defect_in_the_clean_stack_eV": {"valence": -4.11, "conduction": 0.67}, "those_edges_as_the_layer_of_defects_shifts_them_eV": {"valence": -4.11, "conduction": 0.68}, "peaks_that_it_adds_in_that_gap": [{"eV": -1.72, "state": "filled", "states_on_the_near_atoms": 1.8, "mostly_on": ["Ta168", "Ta162"]}, {"eV": 0.64, "state": "empty", "states_on_the_near_atoms": 0.6, "mostly_on": ["Ta168", "Ta162"]}], "bader_electrons_gained_by_the_electrode": 0.0, "bader_charges": {"Ta168": 2.4, "Ta162": 2.56}, "their_changes_from_the_clean_stack": {"Ta168": -0.65, "Ta162": -0.54}, "spin_on_the_near_atoms_muB": 0.0, "shift_of_the_oxide's_bands_eV_by_distance_from_that_interface": {"5 Å": 0.01, "7 Å": 0.0, "9 Å": 0.0, "12 Å": 0.0, "14 Å": -0.01}}, "LAK": {"oxide_edges_nearest_the_defect_in_the_clean_stack_eV": {"valence": -3.48, "conduction": 0.43}, "those_edges_as_the_layer_of_defects_shifts_them_eV": {"valence": -3.48, "conduction": 0.44}, "peaks_that_it_adds_in_that_gap": [{"eV": -1.4, "state": "filled", "states_on_the_near_atoms": 1.8, "mostly_on": ["Ta168", "Ta162"]}], "bader_electrons_gained_by_the_electrode": 0.02, "bader_charges": {"Ta168": 2.43, "Ta162": 2.57}, "their_changes_from_the_clean_stack": {"Ta168": -0.62, "Ta162": -0.55}, "spin_on_the_near_atoms_muB": 0.0, "shift_of_the_oxide's_bands_eV_by_distance_from_that_interface": {"5 Å": 0.01, "7 Å": 0.0, "9 Å": 0.0, "12 Å": 0.0, "14 Å": 0.0}}, "r²SCAN": {"oxide_edges_nearest_the_defect_in_the_clean_stack_eV": {"valence": -3.31, "conduction": 0.41}, "those_edges_as_the_layer_of_defects_shifts_them_eV": {"valence": -3.31, "conduction": 0.41}, "peaks_that_it_adds_in_that_gap": [{"eV": -1.21, "state": "filled", "states_on_the_near_atoms": 1.8, "mostly_on": ["Ta168", "Ta162"]}], "bader_electrons_gained_by_the_electrode": 0.02, "bader_charges": {"Ta168": 2.37, "Ta162": 2.49}, "their_changes_from_the_clean_stack": {"Ta168": -0.61, "Ta162": -0.54}, "spin_on_the_near_atoms_muB": 0.0, "shift_of_the_oxide's_bands_eV_by_distance_from_that_interface": {"5 Å": 0.01, "7 Å": 0.0, "9 Å": 0.0, "12 Å": 0.0, "14 Å": -0.01}}}, "run_times": ["search of the defect's forms with the learned potential PET-MAD, 5 runs (269 to 271 atoms): 127 to 687 s each on 16 vCPUs (Intel Xeon).", "relaxation with r²SCAN, 17 runs (269 to 271 atoms): 133 to 3,360 s each on 16 vCPUs (AMD EPYC, AMD EPYC 9755, Intel Xeon, Intel Xeon 6975P-C, Intel Xeon Platinum 8259CL).", "single point with r²SCAN, 12 runs (269 to 271 atoms): 274 to 1,980 s each on 32 vCPUs (AMD EPYC, AMD EPYC 9755, Intel Xeon).", "relaxation with r²SCAN, 4 runs (269 atoms): 593 to 970 s each on 32 vCPUs (AMD EPYC, Intel Xeon).", "relaxations with a learned potential, and not DFT, 5 runs (269 to 271 atoms): 8 to 15 s each on one shared H100.", "single point with HSE06 (270 atoms): 236 s on one H200.", "relaxation with HSE06 (270 atoms): 2,590 s on 32 vCPUs (Intel Xeon).", "run in the DFT code that needed a larger machine, 4 runs (269 to 271 atoms): 1,549 to 6,436 s each on 60 vCPUs (AMD EPYC, Intel Xeon).", "single point with HSE06, 6 runs (269 to 271 atoms): 221 to 610 s each on one H100.", "relaxation with HSE06, 3 runs (269 atoms): 66 to 186 s each on one H100.", "single point with LAK, 6 runs (269 to 271 atoms): 605 to 2,847 s each on 32 vCPUs (AMD EPYC, AMD EPYC 9755, Intel Xeon).", "survey of an interstitial's places with the learned potential PET-MAD, 2 runs (271 atoms): 80 to 199 s each on 16 vCPUs (Intel Xeon).", "single point with PBEsol, 5 runs (269 to 271 atoms): 385 to 1,774 s each on 32 vCPUs (AMD EPYC, Intel Xeon)."]}